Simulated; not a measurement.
{"formula": "LiPr2OsO6", "space_group": "P2_1/c", "property": "effective masses", "method": {"name": "r²SCAN without spin–orbit coupling or phonons, as the bare bands' conductivity masses, averaged over each edge's carriers at 300 K", "program": "Our DFT code and BoltzTraP2 26.3.1", "known_error": "We have no test on magnets or on bands as narrow as its electrons', whose masses depend strongly on the functional, and whose real carriers often hop as small polarons."}, "notes": ["A carrier's mass is the harmonic mean over directions.", "The distance to the next band is the least at one k-point, among the states within 0.1 eV of the edge.", "The masses are averaged over magnetic domains.", "Spin–orbit coupling on its heavy atoms can change the masses markedly.", "Real 4f levels, which are left out, can lie within the gap, and then take the place of a band edge.", "The moments are held in their order, which a real crystal may have lost at 300 K. Another order, even of nearly the same energy, can halve or double a heavy mass.", "The remaining notes are on the crystal's structure and ground state.", "Pr is calculated as trivalent, with its 4f electrons held in the core, so their moment and levels are left out. Its PAW file is pslibrary's, regenerated with an added f projector that was set by agreement with VASP.", "Pr's filled 4f level can really lie above the anions' bands, and narrow the gap greatly.", "With spin–orbit coupling a gap in r²SCAN is usually too narrow, so it needn't be nearer the real one than the gap without.", "The ground state's values with spin–orbit coupling are our DFT code's without it, plus the changes that VASP finds in r²SCAN, since our DFT code can't add it with our PAW files that hold 4f electrons in the core.", "The magnetic orders were compared without spin–orbit coupling, which is strong on Os, and can change which is lowest.", "r²SCAN can choose the wrong magnetic order, or give one to a crystal that really has none."], "caution": "Some of these results are doubtful; see the notes after them.", "structure": {"cell": {"a": 5.486, "b": 5.748, "c": 9.505, "beta": 124.84}, "sites": [["Li", "2a", 0, 0, 0], ["Pr", "4e", 0.2348, 0.0622, 0.7489], ["Os", "2d", 0.5, 0, 0.5], ["O", "4e", 0.1661, 0.1917, 0.4556], ["O", "4e", 0.2636, 0.7154, 0.4517], ["O", "4e", 0.3448, 0.0248, 0.2566]], "relaxed_in": "r²SCAN", "starting_structure": "a calculated one from the Materials Project"}, "values": {"electron_mass_mₑ": 3.1, "electron_masses_by_direction_mₑ": {"at 19° from the normal to the ab plane": 2.0, "along b": 3.8, "at 19° from a": 4.7}, "electron_density_of_states_mass_mₑ": 3.4, "effective_density_of_conduction_states_at_300_K_per_cm3": 1.6e+20, "distance_to_the_next_conduction_band_of_its_spin_eV": 0.11, "hole_mass_mₑ": 2.9, "hole_masses_by_direction_mₑ": {"at 10° from the normal to the ab plane": 2.1, "along b": 3.4, "at 10° from a": 4.0}, "hole_density_of_states_mass_mₑ": 3.4, "effective_density_of_valence_states_at_300_K_per_cm3": 1.6e+20, "distance_to_the_next_valence_band_of_its_spin_eV": 0.09}, "ground_state": {"method": "r²SCAN", "program": "our DFT code", "energy_above_hull_meV_per_atom": 0, "magnetic_order_without_4f_moments": "antiferromagnetic"}, "notes_on_the_results": {"notes": ["The gap of these bands, 1.20 eV, is well under HSE06's, 2.41, so their edges may be other states than the real ones, or have other shapes.", "The magnetic cell is twice as large as the crystal's primitive cell. That folds the bands, so the next band can be the same one, brought from another wavevector.", "The remaining notes are on the crystal's structure and ground state.", "The ground state's band edges weren't searched for again with spin–orbit coupling, so its gap with that may be too wide.", "Without a U, the gap in r²SCAN of a compound with moments on an open d shell can be several times too narrow."]}, "run_times": {"this_property": ["Our DFT code, r²SCAN single point with band energies, 5 runs (40 atoms, 96 k-points, spin-polarised): from 85 s (bands at 56 k-points) to 3.1 min (bands at 265 k-points) on 16 vCPUs (AMD EPYC), summing to 13 min.", "BoltzTraP2, band interpolation and Boltzmann transport (40 atoms, 24 bands, 569 irreducible k-points): 16 s on 4 vCPUs (AMD EPYC).", "Together these used 3.4 vCPU-hours."]}}